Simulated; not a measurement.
{"material": "amorphous Sb₆Se₉₄", "family": "infrared chalcogenide glasses", "design": {"base": "Se", "second": "Sb", "second_percent": 6, "third": null, "third_percent": 0, "fourth": null, "fourth_percent": 0}, "nominal_atomic_percent": {"Sb": 6.0, "Se": 94.0}, "method": "A learned potential (a NEP) cooled 6 melts of about 100 atoms (starting temperature 1200 K) at 0.7 K/ps, under 0.3 GPa, and another, PET-MAD, annealed them. r²SCAN+rVV10 then relaxed each glass's atoms and volume at 0 K. The melts were cooled under a load, which was chosen to bring six trial glasses near their measured densities. So fast a quench leaves more disorder than a real glass has, and the composition may really crystallise or unmix. VASP then calculated the cells in r²SCAN+rVV10 at one k-point, without spin. A cell counts as relaxed if no force is over 0.15 eV/Å. A learned potential proposes how the ions follow a strain or a field, and directions in which it slides are pinned. That can leave one cell's modulus a fifth too high. The moduli are Voigt's averages, an upper bound. Neighbours are counted within 0.4 Å of the sum of their covalent radii but not across four-membered rings, and their means are over the atoms. The mean bond length averages each kind of bond's median. The formation energy is from the elements' crystals and molecules, whose runs had their own cutoff and k-meshes, with no correction. The electrons' responses are plain r²SCAN's. The spectrum is of independent electrons on a finer mesh, with the empty bands raised by HSE06's shift. Tauc's line is fitted where α is 100,000 to 400,000 per cm. The index is at 1550 nm, from that spectrum alone. The index leaves out the defects' absorption, below the Tauc gap or under 0.25 eV in r²SCAN. A nearly gapless cell's index can be a fifth from the others'.", "check_against_measurements": {"summary": "Against measurements on chalcogenide films and glasses, this method's mean error, and its root-mean-square error in a change, were: density 3% low and 4% (32 cases, and 1 with no value); Young's modulus 14% low and 20% (32 cases); index 7% high and 11% (18 cases); dielectric constant κ 4% high and 24% (8 cases, and 2 with no value); Tauc gap 22% low and 29% (27 cases). Over amorphous materials of all sorts, they were 1% high and 2% for 50 bond lengths, and 1% high and 13% for 53 coordination numbers. Between like materials the Tauc gap did no better than predicting no change. There were too few cases to judge dielectric constant κ. No formation energy or thermal conductivity was compared.", "properties": {"density": {"bar": "met", "least_change_taken_as_resolved": "10%"}, "Young's modulus": {"bar": "missed, with an error in a change of 20%, against a bar of 13% and 44% for predicting no change", "least_change_taken_as_resolved": "22%"}, "refractive index": {"bar": "missed, with an error in a change of 11%, against a bar of 3.5% and 22% for predicting no change", "least_change_taken_as_resolved": "13%"}, "mean bond length": {"bar": "missed, with an error in a change of 2.7% among films, against a bar of 2% and 22% for predicting no change", "least_change_taken_as_resolved": "4%"}, "mean coordination number": {"bar": "missed, with an error in a change of 13% (15% among films), against a bar of 10% and 69% for predicting no change", "least_change_taken_as_resolved": "17%"}}, "failed": {"Tauc gap, between like materials": "an error in a change of 29%, against a bar of 9% and 24% for predicting no change"}}, "remarks": ["Tauc's line is fitted to the cells' mean r²SCAN spectrum of independent electrons, raised by that much, where α is 100,000 to 400,000 cm⁻¹."], "density_g_per_cm3": {"mean": 4.38, "standard_error": 0.021, "cells": 6}, "youngs_modulus_gpa": {"mean": 13.672, "standard_error": 0.359, "cells": 6}, "refractive_index": {"mean": 2.81, "standard_error": 0.016, "cells": 4}, "static_dielectric_constant": {"mean": 11.151, "standard_error": 0.569, "cells": 3}, "tauc_gap_ev": {"mean": 1.352, "standard_error": 0.021, "cells": 4}, "mean_coordination": {"mean": 2.08, "standard_error": 0.005, "cells": 6}, "mean_bond_length_angstrom": {"mean": 2.411, "standard_error": 0.001, "cells": 6}, "formation_energy_ev_per_atom": {"mean": 0.062, "standard_error": 0.002, "cells": 6}, "reuss_lower_bound_on_youngs_modulus_gpa": 12.911, "neighbours": {"Sb": {"Se": {"number": 3.333, "median_distance_angstrom": 2.637}}, "Se": {"Sb": {"number": 0.213, "median_distance_angstrom": 2.637}, "Se": {"number": 1.787, "median_distance_angstrom": 2.358}}}, "spectrum": {"note": "Near and below the gap it includes the defect states that so fast a quench leaves.", "photon_energy_ev": [0.4, 0.9, 1.4, 1.9, 2.4, 2.9, 3.4, 3.9, 4.4], "epsilon_2": [0.0, 1.732, 1.201, 2.049, 5.39, 7.539, 8.411, 8.718, 8.408]}, "notes_on_the_results": {"remarks": ["Cell 4 gave no ions' response. The learned potential, which proposes the ions' moves, kept sliding into other minima.", "HSE06's highest filled and lowest empty levels at Γ, which may be a defect's, lie 0.60, 0.85, 0.69, 0.56 eV apart in the cells. It puts the six levels on each side of the gap 0.51 eV further apart, on average, than r²SCAN does.", "The cells' own indices are 2.791, 2.777, 2.848, 2.822, and those cells' mean density is 4.369 g/cm³."]}, "run_times": ["melt and quench on a learned NEP in LAMMPS, and an anneal on PET-MAD-S 1.6, 6 runs (100 atoms): 700 to 732 s each on 4 vCPUs (Intel Xeon).", "r²SCAN+rVV10 relaxation in VASP, 6 runs (100 atoms): 692 to 1,727 s each on 16 vCPUs (AMD EPYC, Intel Xeon).", "r²SCAN response to a field in VASP, 4 runs (100 atoms): 1,828 to 3,746 s each on 16 vCPUs (AMD EPYC, Intel Xeon).", "r²SCAN+rVV10 force constants in VASP, 3 runs (100 atoms): 477 to 1,543 s each on 16 vCPUs (AMD EPYC, Intel Xeon).", "r²SCAN+rVV10 elastic constants in VASP, 6 runs (100 atoms): 804 to 1,468 s each on 16 vCPUs (AMD EPYC, Intel Xeon).", "HSE06 levels in VASP, 4 runs (100 atoms): 191 to 447 s each on 16 vCPUs (AMD EPYC, Intel Xeon).", "r²SCAN optical spectrum in VASP, 4 runs (100 atoms): 431 to 1,025 s each on 16 vCPUs (AMD EPYC, Intel Xeon).", "r²SCAN+rVV10 force constants in VASP, with no result: 467 s on 16 vCPUs (AMD EPYC)."]}